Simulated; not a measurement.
{"formula": "Pd16S7", "space_group": "I-43m", "property": "lattice thermal conductivity", "of": {"temperature_K": 300}, "method": {"name": "the phonons' Boltzmann equation with three-phonon, four-phonon and isotope scattering but none by electrons, and wave-like tunnelling between branches, on forces from r²SCAN", "program": "The DFT code, phono3py 4.13 and FourPhonon 1.3, with our own scripts for the force constants", "known_error": "In our test on six metals, against the lattice's part in published calculations that have the electrons' scattering, three came within 15% and three were about 2 to 4 times too high, and four carbides and nitrides that we checked for their high values were 4 to 9 times too high."}, "notes": ["The conductivity is a mean over directions, for the perfect lattice as it is at 0 K, whether or not that survives to this temperature.", "The force constants were fitted to the forces in 48 randomly displaced supercells, without the long-range forces of Born charges, which need a gap.", "In r²SCAN the crystal has no gap, or one of under 0.1 eV. Heat that electrons carry, which is most of a good metal's, is left out, and so is their scattering of phonons. In our test, InAs, InSb and black phosphorus, whose calculated gaps are under 0.1 eV, came within 13% of their measured conductivities. Cu, TiC and θ-TaN came within 15% of the lattice's part in published calculations that have that scattering, but W was 4 times as high. Al was about 2 to 3.5 times as high as published even without it. TiN, HfN, TaC and NbC, which were checked for their high values, were 4 to 9 times as high as published lattice parts.", "The strongest bonds set the cubic forces' share, which says little of a loosely held atom.", "The carriers' medians are weighted by the heat that each mode carries, and that of the free path needn't be the product of the other two. These medians follow whichever modes still carry the heat, so more scattering can raise them.", "Branches are counted from the lowest at each wavevector.", "The phonons' mesh has 343 wavevectors, and a listed mode's share of the heat is that of all its equivalent wavevectors together. The modes nearest Γ also stand for the longer waves that the mesh misses, so their shares, and those of the lowest frequencies, depend on the mesh.", "Tunnelling between branches is in the conductivity, and is left out of the shares of the heat and of the medians. Tunnelling isn't calculated again for any figure in grains, with one isotope or without four-phonon scattering.", "The grains' walls are taken to scatter every phonon.", "The heat capacity and the diffusivity too are the vibrations' alone.", "The supercells' electrons are smeared by 0.2 eV, which weakens any anomaly that comes from the Fermi surface.", "Wavevectors q are in the reciprocal axes of the conventional cell."], "values": {"conductivity_W_per_m_K": 1.3, "isotopically_pure_conductivity_W_per_m_K": 1.3, "conductivity_in_100_nm_grains_W_per_m_K": 1.1, "lattice_thermal_diffusivity_mm2_per_s": 0.52, "isochoric_heat_capacity_MJ_per_m3_K": 2.44, "heat_carriers": {"median_free_path_nm": 8.6, "median_speed_km_per_s": 1.7, "median_lifetime_ps": 4.3, "percent_of_heat_capacity_that_carries_half_the_heat": 1.1}, "frequency_below_which_heat_is_carried_cm-1": {"50%": 44, "90%": 122}, "percent_of_heat_by_frequency_cm-1": {"0 to 20": 12, "20 to 40": 32, "40 to 60": 23, "60 to 80": 9, "80 to 100": 9, "100 to 120": 6, "120 to 140": 4, "140 to 160": 3, "over 160": 4}, "percent_of_heat_by_branch": {"1": 13, "2": 28, "3": 23, "4": 3, "5": 2, "6": 2, "7 to 69": 29}, "modes_that_carry_the_most_heat": [{"branch": 3, "at": "q = (1/7, 1/7, 0)", "equivalent_wavevectors": 12, "frequency_cm-1": 35, "speed_km_per_s": 4.3, "lifetime_ps": 9.5, "percent_of_heat": 13.5}, {"branch": 2, "at": "q = (1/7, 1/7, 0)", "equivalent_wavevectors": 12, "frequency_cm-1": 17, "speed_km_per_s": 2.3, "lifetime_ps": 24, "percent_of_heat": 9.1}, {"branch": 3, "at": "q = (2/7, 1/7, 1/7)", "equivalent_wavevectors": 24, "frequency_cm-1": 56, "speed_km_per_s": 3.3, "lifetime_ps": 4.0, "percent_of_heat": 5.0}, {"branch": 2, "at": "q = (3/7, 2/7, 1/7)", "equivalent_wavevectors": 48, "frequency_cm-1": 40, "speed_km_per_s": 1.9, "lifetime_ps": 5.7, "percent_of_heat": 3.8}, {"branch": 2, "at": "q = (2/7, 1/7, 1/7)", "equivalent_wavevectors": 24, "frequency_cm-1": 26, "speed_km_per_s": 1.9, "lifetime_ps": 8.6, "percent_of_heat": 3.5}, {"branch": 1, "at": "q = (1/7, 1/7, 0)", "equivalent_wavevectors": 12, "frequency_cm-1": 13, "speed_km_per_s": 1.7, "lifetime_ps": 12, "percent_of_heat": 2.7}, {"branch": 2, "at": "q = (3/7, 1/7, 0)", "equivalent_wavevectors": 24, "frequency_cm-1": 36, "speed_km_per_s": 1.8, "lifetime_ps": 7.4, "percent_of_heat": 2.5}, {"branch": 1, "at": "q = (2/7, 1/7, 1/7)", "equivalent_wavevectors": 24, "frequency_cm-1": 25, "speed_km_per_s": 1.9, "lifetime_ps": 5.7, "percent_of_heat": 2.3}], "heat_capacity_weighted_anharmonic_linewidth_percent_of_frequency": 2.5, "cubic_forces_at_classical_thermal_displacements_percent_of_harmonic": 23, "four_phonon_percent_of_heat_carrying_phonons_scattering": 14, "tunnelling_percent_of_conductivity": 26}, "structure": {"cell": {"a": 8.986}, "sites": [["Pd", "8c", 0.1159, 0.1159, 0.1159], ["Pd", "24g", 0.1692, 0.1692, 0.4175], ["S", "6b", 0, 0.5, 0.5], ["S", "8c", 0.3438, 0.3438, 0.3438]], "relaxed_in": "r²SCAN", "starting_structure": "a measured one from the Crystallography Open Database"}, "ground_state": {"method": "r²SCAN", "program": "dft", "energy_above_hull_meV_per_atom": 0, "magnetic_order": "none"}, "notes_on_the_results": {"notes": ["The conductivity would be 14% higher without four-phonon scattering, and unchanged in the relaxation-time approximation.", "Our own correction for the longest sound waves, which phono3py's mesh samples poorly, gives 10% of the conductivity.", "A separate calculation of its harmonic spectrum, by frozen waves, found no imaginary mode at its own wavevectors."]}, "run_times": {"this_property": ["Drawing of randomly displaced supercells: 1 s on 4 vCPUs (AMD EPYC).", "r²SCAN single point, 52 runs: from 30 s (92 atoms, 2×2×2 k-mesh) to 4.0 min (115 atoms, 36 k-points) on 16 vCPUs, summing to 75 min.", "phono3py and FourPhonon, phonon Boltzmann transport with three-phonon scattering and randomly sampled four-phonon processes, after a fit of force constants to given forces (23 atoms, 343 three-phonon q-points): 2.2 min on 16 vCPUs (AMD EPYC).", "Together these used 21 vCPU-hours."]}}